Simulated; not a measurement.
{"formula": "C14H12ClNO2", "space_group": "P-1", "property": "Bader charges", "method": {"name": "r²SCAN+rVV10, with Bader's analysis of the density", "program": "our DFT code", "known_error": "In our tests on over 100 crystals, our DFT code's and VASP's mean charges of an element differed by 0.01 e in the median, and by about 0.3 e at most, in perchlorates, where our DFT code's match a calculation with all the electrons."}, "notes": ["Sites are numbered by element in the order of the structure's list, and are given only where an element's atoms differ by 0.05 e or more.", "A Bader charge is not an oxidation state: in a salt it's usually smaller, and in an alloy it also counts how the atoms share the space.", "Our own script averages the atoms' charges, and gives any maximum of the density on a bond between two like atoms of a non-metal or metalloid to those atoms.", "The remaining notes are on the crystal's structure and ground state.", "In a crystal of molecules, the gap in r²SCAN+rVV10 was typically 35 to 45% narrower than by G₀W₀ in our tests."], "structure": {"cell": {"a": 5.476, "b": 7.39, "c": 14.369, "alpha": 81.04, "beta": 79.19, "gamma": 88.2}, "sites": [["C", "2i", 0.0034, 0.4555, 0.2488], ["C", "2i", 0.0551, 0.9632, 0.8474], ["C", "2i", 0.074, 0.0551, 0.7547], ["C", "2i", 0.0796, 0.5345, 0.1538], ["C", "2i", 0.1408, 0.6796, 0.5547], ["C", "2i", 0.1512, 0.4751, 0.316], ["C", "2i", 0.2536, 0.8584, 0.8751], ["C", "2i", 0.2921, 0.0417, 0.6891], ["C", "2i", 0.3026, 0.6313, 0.1242], ["C", "2i", 0.3743, 0.5727, 0.287], ["C", "2i", 0.396, 0.7186, 0.0243], ["C", "2i", 0.4494, 0.6481, 0.1922], ["C", "2i", 0.4716, 0.8447, 0.8081], ["C", "2i", 0.4902, 0.9362, 0.7148], ["H", "2i", 0.0364, 0.4845, 0.8974], ["H", "2i", 0.0795, 0.8625, 0.266], ["H", "2i", 0.0372, 0.7551, 1.0031], ["H", "2i", 0.1168, 0.0311, 0.1016], ["H", "2i", 0.1681, 0.6216, 0.7309], ["H", "2i", 0.1608, 0.7985, 0.5891], ["H", "2i", 0.1482, 0.7224, 0.4785], ["H", "2i", 0.2898, 0.5812, 0.5654], ["H", "2i", 0.3419, 0.0756, 0.3376], ["H", "2i", 0.3789, 0.2751, 0.8302], ["H", "2i", 0.3752, 0.2381, 0.1717], ["H", "2i", 0.4846, 0.5888, 0.3403], ["O", "2i", 0.0963, 0.4045, 0.4098], ["O", "2i", 0.3811, 0.2497, 0.0058], ["N", "2i", 0.2176, 0.7654, 0.9695], ["Cl", "2i", 0.3121, 0.161, 0.5734]], "relaxed_in": "r²SCAN+rVV10", "starting_structure": "a measured one from the Crystallography Open Database"}, "values": {"mean_charges_e": {"C": 0.19, "H": 0.11, "O": -1.2, "N": -1.32, "Cl": -0.26}, "charges_of_unlike_sites_e": {"C1": -0.03, "C2": -0.03, "C3": 0.0, "C4": -0.04, "C5": 0.45, "C6": 0.53, "C7": 0.38, "C8": 0.02, "C9": -0.03, "C10": -0.02, "C11": 1.49, "C12": -0.03, "C13": 0.0, "C14": 0.0, "H1": 0.06, "H2": 0.09, "H3": 0.46, "H4": 0.1, "H5": 0.08, "H6": 0.04, "H7": 0.07, "H8": 0.04, "H9": 0.07, "H10": 0.09, "H11": 0.11, "H12": 0.07, "O1": -1.16, "O2": -1.24}, "mean_basin_volumes_Å3": {"C": 9.8, "H": 5.8, "O": 16.0, "N": 13.6, "Cl": 29.2}}, "ground_state": {"method": "r²SCAN+rVV10", "program": "our DFT code", "energy_above_hull_meV_per_atom": 234, "magnetic_order": "none"}, "notes_on_the_results": {"notes": ["The remaining notes are on the crystal's structure and ground state.", "Its volume ends 8% smaller than in the measured structure from which it began. The calculation leaves out thermal and zero-point expansion."]}, "run_times": {"this_property": ["Our DFT code, r²SCAN+rVV10 single point with Bader charges (60 atoms, 80 k-points): 31 s on 16 vCPUs (AMD EPYC)."]}}